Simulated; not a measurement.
{"formula": "Mg2Ni21P6", "space_group": "Fm-3m", "property": "optical response and colour of a metal", "method": {"name": "r²SCAN", "program": "dft", "known_error": "In our tests on 21 metals, its reflectance near 633 nm missed the measured one by 4 percentage points in the median, but by 19 to 28 in copper, TiN and AuAl₂, and in an earlier test by 38 in VN."}, "notes": ["The spectrum is that of independent particles, without local fields or spin–orbit coupling. The free electrons' damping isn't calculated, but taken as 0.1 eV. The transitions between bands are smeared by 0.1 eV, and their lifetimes, which would smooth peaks and dips, are left out.", "A reflectance is a flat surface's at normal incidence, and the colour is that of its mirror reflection in daylight. They and ε are means over polarisations. The film is free-standing and has that mean ε, and the sunlight is AM1.5G. The sphere is far smaller than the wavelength, and a value for a range is a mean over photon energy.", "The lowest plasmon is taken as the first energy at which ε₁ rises through zero with an ε₂ under 2, or under 5 if that zero is sharp. The strongest peak of energy loss can lie far higher. Over 8 eV ε₁ often grazes zero, so the plasmon can be many eV wide, and another zero could have counted. Its energy hasn't been tested against measurement."], "structure": {"cell": {"a": 10.952}, "sites": [["Mg", "8c", 0.25, 0.25, 0.25], ["Ni", "4a", 0, 0, 0], ["Ni", "32f", 0.3844, 0.3844, 0.3844], ["Ni", "48h", 0, 0.1743, 0.1743], ["P", "24e", 0.2629, 0, 0]], "relaxed_in": "r²SCAN", "starting_structure": "a calculated one from the Alexandria database"}, "values": {"unscreened_plasma_energy_of_free_electrons_eV": 2.21, "lowest_plasmon_eV": 20.56, "interband_onset_eV": null, "reflectance_percent": {"450 nm": 45, "550 nm": 48, "633 nm": 59, "650 nm": 60}, "permittivity_at_633_nm": {"ε1": -6.0, "ε2": 18}, "interband_ε2": {"0.5 eV": 65, "0.75 eV": 58, "1 eV": 42, "1.25 eV": 37, "1.5 eV": 27, "2 eV": 16, "3 eV": 13, "5 eV": 6.7}, "plasmonic_quality_−ε1/ε2_at_633_nm": 0.33, "colour_CIELAB": {"L*": 76, "a*": 7, "b*": 5, "C*": 8}, "sunlight_absorbed_by_an_opaque_piece_percent": 43, "daylight_through_a_10_nm_film_percent": 31, "absorption_of_a_small_sphere_in_water_um2_per_um3": {"400 to 700 nm": 18, "700 to 1350 nm": 4.6}, "mean_interband_ε2_from_800_to_2500_nm": 45}, "ground_state": {"method": "r²SCAN", "program": "dft", "energy_above_hull_meV_per_atom": 14, "magnetic_order": "none"}, "notes_on_the_results": {"notes": ["The mean ε₁ first rises through zero at 0.27 eV, but with an ε₂ of 55 that is too damped to count as a plasmon. The lowest zero that is sharp, or has little loss, is the plasmon at 20.56 eV.", "Up to 8 eV, the mean ε₂ of the transitions between bands has a local peak of 71 at 0.6 eV. It is already over 1 at 0.3 eV, the lowest energy that is looked at, so no onset is given. A clear window, in which it stays under 1 just above the plasmon, is looked for only where the plasmon lies under 5 eV.", "The absorption of a small sphere of it in water has no strong, clear peak between 0.5 and 5 eV, but rises to 70 μm² per μm³ by 5 eV. The sphere's plasmon needs ε₁ near −3.5 and a small ε₂."]}, "run_times": {"this_property": ["r²SCAN single point with independent-particle optics (29 atoms, 6×6×6 k-mesh, 427 bands, k·p interpolation between the k-points): 4.5 min on 4 vCPUs (Intel Xeon)."]}}